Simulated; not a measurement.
{"material": "P4/nmm LaOCl(001) on Fm-3m HfN(100)", "what": "A dielectric film's permittivity, and the inverse capacitance of its ideal interface, calculated in r²SCAN+rVV10", "check_against_measurements": "The interface capacitance from this method failed its check against measurements, so it is only an ideal, abrupt interface's and shouldn't be taken for a real device's. On six measured capacitors it did worse than guessing, being about 60 m²/F too low for two of amorphous Al₂O₃, for which sapphire stood in, and from 7 too low to 9 too high for the others. The permittivities were far better than guessing, but also missed the bars that were set beforehand: the static one through a few crystals with soft modes, and the electronic one narrowly.", "cell": {"method": "Both lattices are from r²SCAN+rVV10 in VASP, and the electrode is strained to fit the film. This is the pair's smallest fit, whose faces needn't be those that would grow. The learned potential PET-MAD, with D3's dispersion, relaxed 32 placings and chose the endings and how the two lie. r²SCAN+rVV10 in our DFT code then relaxed the stack to 0.01 eV/Å, within any symmetry that it nearly had, and with the electrode's last 3 Å held where that potential left it. The DFT runs have no spin. It wasn't searched for unstable modes, and nothing tests whether the two would react.", "film": {"bulk_lattice_lengths_A": [4.099, 4.099, 6.889], "atoms": 150, "thickness_between_outer_atoms_A": 32.8, "plane_at_the_interface_before_relaxing": "5 Cl"}, "electrode": {"bulk_lattice_lengths_A": [4.514, 4.514, 4.514], "atoms": 80, "thickness_between_outer_atoms_A": 9.1, "plane_at_the_interface_before_relaxing": "8 Hf and 8 N", "strain_in_the_plane": "+1.5% and +1.5%"}, "shortest_distance_across": "2.76 Å, from the electrode's Hf to the film's Cl"}, "with_frozen_ions": {"method": "r²SCAN+rVV10, with electrons and then holes drawn in by a charged sheet over the film. The ions are frozen.", "program": "our DFT code", "no_value": "The gate changed the filling of the film's own levels by more than our limit, which is 2% of the added carriers, with both electrons and holes. That says nothing of a real stack's leakage, since this functional's gaps are too narrow and the levels may belong to the film's cut faces."}, "bulk_crystal": {"method": "The dielectric response of the film's bulk crystal in r²SCAN+rVV10, along the film's normal, at 0 K and in a fixed cell", "program": "our DFT code", "known_error": "Against measurements, the electronic value was 5% too high on average (41 crystals). The static one was a median of 5% off (43), but up to 60% too high where a mode is soft, and over three times too high in rutile.", "pressure_at_this_lattice_GPa": 0.2, "static_permittivity": 10.5, "electronic_permittivity": 3.95}, "structure": {"about": "As relaxed above. The first 150 atoms are the film's.", "cell_in_the_plane_A": [[4.099, 8.198], [-8.198, 4.099]], "symbols": "Cl La O O La Cl Cl La O O La Cl Cl La O O La Cl Cl La O O La Cl Cl La O O La Cl Cl La O O La Cl Cl La O O La Cl Cl La O O La Cl Cl La O O La Cl Cl La O O La Cl Cl La O O La Cl Cl La O O La Cl Cl La O O La Cl Cl La O O La Cl Cl La O O La Cl Cl La O O La Cl Cl La O O La Cl Cl La O O La Cl Cl La O O La Cl Cl La O O La Cl Cl La O O La Cl Cl La O O La Cl Cl La O O La Cl Cl La O O La Cl Cl La O O La Cl Hf N Hf N Hf N Hf N Hf N Hf N Hf N Hf N Hf N Hf N Hf N Hf N Hf N Hf N Hf N Hf N Hf N Hf N Hf N Hf N Hf N Hf N Hf N Hf N Hf N Hf N Hf N Hf N Hf N Hf N Hf N Hf N Hf N Hf N Hf N Hf N Hf N Hf N Hf N Hf N", "positions_A": "-2.05 4.10 50.60; -4.10 6.15 49.20; -4.10 4.10 47.99; -2.05 6.15 47.99; -2.05 4.10 46.78; -4.10 6.15 45.44; -2.05 4.10 43.63; -4.10 6.15 42.30; -4.10 4.10 41.09; -2.05 6.15 41.09; -2.05 4.10 39.87; -4.10 6.15 38.54; -2.05 4.10 36.73; -4.10 6.15 35.40; -4.10 4.10 34.18; -2.05 6.15 34.18; -2.05 4.10 32.97; -4.10 6.15 31.64; -2.05 4.10 29.82; -4.10 6.15 28.50; -4.10 4.10 27.28; -2.05 6.15 27.28; -2.05 4.10 26.07; -4.10 6.14 24.73; -2.06 4.08 22.92; -4.11 6.13 21.59; -4.10 4.08 20.35; -2.03 6.13 20.42; -2.01 4.11 19.20; -3.82 6.02 17.75; -2.05 8.20 50.60; -4.10 10.25 49.20; -4.10 8.20 47.99; -2.05 10.25 47.99; -2.05 8.20 46.78; -4.10 10.25 45.44; -2.05 8.20 43.63; -4.10 10.25 42.30; -4.10 8.20 41.09; -2.05 10.25 41.09; -2.05 8.20 39.87; -4.10 10.25 38.54; -2.05 8.20 36.73; -4.10 10.25 35.40; -4.10 8.20 34.18; -2.05 10.25 34.18; -2.05 8.20 32.97; -4.10 10.25 31.64; -2.05 8.20 29.82; -4.10 10.25 28.50; -4.10 8.20 27.28; -2.05 10.25 27.28; -2.05 8.20 26.07; -4.10 10.26 24.73; -2.07 8.21 22.92; -4.09 10.26 21.59; -4.10 8.20 20.35; -2.07 10.25 20.35; -2.04 8.16 19.20; -4.38 10.37 17.75; -6.15 4.10 50.60; 0.00 2.05 49.20; -8.20 4.10 47.99; -6.15 6.15 47.99; -6.15 4.10 46.78; 0.00 2.05 45.44; -6.15 4.10 43.63; 0.00 2.05 42.30; 0.00 0.00 41.09; -6.15 6.15 41.09; -6.15 4.10 39.87; 0.00 2.05 38.54; -6.15 4.10 36.73; 0.00 2.05 35.40; 0.00 0.00 34.18; -6.15 6.15 34.18; -6.15 4.10 32.97; 0.00 2.05 31.64; -6.15 4.10 29.82; 0.00 2.05 28.50; 0.00 0.00 27.28; -6.15 6.15 27.28; -6.15 4.10 26.07; 0.01 2.05 24.73; -6.15 4.10 22.90; 0.02 2.04 21.59; 0.00 0.02 20.35; -6.13 6.15 20.35; -6.15 4.10 19.12; 0.12 2.33 17.75; 2.05 4.10 50.60; 0.00 6.15 49.20; 0.00 4.10 47.99; 2.05 6.15 47.99; -6.15 8.20 46.78; 0.00 6.15 45.44; 2.05 4.10 43.63; 0.00 6.15 42.30; 0.00 4.10 41.09; 2.05 6.15 41.09; 2.05 4.10 39.87; 0.00 6.15 38.54; 2.05 4.10 36.73; 0.00 6.15 35.40; 0.00 4.10 34.18; 2.05 6.15 34.18; 2.05 4.10 32.97; 0.00 6.15 31.63; 2.05 4.10 29.82; 0.00 6.15 28.50; 0.00 4.10 27.28; 2.05 6.15 27.28; 2.05 4.10 26.07; 0.00 6.15 24.74; 2.07 4.09 22.92; 0.00 6.15 21.67; 0.01 4.11 20.42; 2.03 6.16 20.42; 2.04 4.13 19.20; 0.00 6.15 17.77; 2.05 8.20 50.60; -4.10 2.05 49.20; 0.00 8.20 47.99; -2.05 2.05 47.99; 2.05 8.20 46.78; -4.10 2.05 45.44; 2.05 8.20 43.63; -4.10 2.05 42.30; 0.00 8.20 41.09; -2.05 2.05 41.09; 2.05 8.20 39.87; -4.10 2.05 38.54; 2.05 8.20 36.73; -4.10 2.05 35.40; 0.00 8.20 34.18; -2.05 2.05 34.18; 2.05 8.20 32.97; -4.10 2.05 31.64; 2.05 8.20 29.82; -4.10 2.05 28.50; 0.00 8.20 27.28; -2.05 2.05 27.28; 2.05 8.20 26.07; -4.11 2.05 24.73; 2.06 8.22 22.92; -0.01 10.26 21.59; -0.01 8.18 20.42; -2.05 2.05 20.35; 2.01 8.19 19.20; -0.12 9.97 17.75; 0.00 6.15 6.19; 2.05 5.12 6.00; 2.05 5.12 8.34; 0.00 6.15 8.31; 0.00 6.15 10.57; 2.05 5.12 10.58; 2.03 5.12 12.81; 0.00 6.15 12.83; 0.00 6.15 15.01; 2.06 5.11 15.10; -2.05 2.05 6.19; 0.00 1.02 6.00; 0.00 1.02 8.34; -2.05 2.05 8.31; -2.05 2.05 10.55; 0.00 1.03 10.56; -0.01 1.02 12.78; -2.05 2.05 12.81; -2.05 2.05 14.94; 0.00 1.00 15.02; 1.03 3.07 6.19; -5.12 6.15 6.00; -5.12 6.15 8.34; 1.03 3.07 8.31; 1.02 3.08 10.55; -5.12 6.15 10.56; -5.13 6.16 12.78; 1.02 3.07 12.82; 1.00 3.04 14.98; -5.15 6.15 15.02; -4.10 8.20 6.19; -2.05 7.17 6.00; -2.05 7.17 8.34; -4.10 8.20 8.31; -4.10 8.20 10.55; -2.05 7.17 10.58; -2.02 7.17 12.81; -4.10 8.20 12.81; -4.10 8.20 14.94; -2.05 7.18 15.10; 3.08 7.17 6.19; -3.07 10.25 6.00; -3.07 10.25 8.34; 3.08 7.17 8.31; 3.07 7.17 10.55; -3.07 10.25 10.56; -3.07 10.24 12.78; 3.08 7.17 12.82; 3.11 7.14 14.98; -3.05 10.24 15.02; -6.15 4.10 6.19; -4.10 3.07 6.00; -4.10 3.07 8.34; -6.15 4.10 8.31; -6.15 4.10 10.54; -4.10 3.07 10.56; -4.09 3.08 12.78; -6.15 4.10 12.81; -6.15 4.10 14.94; -4.09 3.10 15.02; -3.07 5.12 6.19; -1.02 4.10 6.00; -1.02 4.10 8.34; -3.07 5.12 8.31; -3.07 5.13 10.55; -1.02 4.10 10.58; -1.03 4.12 12.81; -3.08 5.12 12.82; -3.11 5.15 14.98; -1.04 4.09 15.10; -1.02 9.22 6.19; 1.03 8.20 6.00; 1.03 8.20 8.34; -1.02 9.22 8.31; -1.02 9.22 10.55; 1.02 8.20 10.58; 1.03 8.17 12.81; -1.02 9.22 12.82; -1.00 9.26 14.98; 1.04 8.20 15.10"}, "run_times": ["structure search with the learned potential PET-MAD and D3 (230 atoms): 269 s on 16 vCPUs (AMD EPYC).", "r²SCAN+rVV10 relaxation of the stack in our DFT code (230 atoms): 781 s on 16 vCPUs (AMD EPYC).", "r²SCAN+rVV10 gating of the stack with frozen ions in our DFT code, 2 runs (230 atoms): 667 to 775 s each on 32 vCPUs (AMD EPYC).", "r²SCAN+rVV10 dielectric response of the bulk crystal in our DFT code (6 atoms): 34 s on 16 vCPUs (AMD EPYC)."]}